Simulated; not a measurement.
{"series": "A molecule breaks one of a surface atom's bonds (the etchant: HX; the proton's relay: none; the surface: Si(100)-(2×1), with one X on each dimer atom; the site: 1; the bond: to *Si (a back bond); the atom's end groups: X₃; the atom's bonds to the solid: 1; the earlier steps: 2 × X₂)", "what_changes": "the halogen X", "about": "These values are gathered from the members' own records, and the series may have further members that aren't given here. A pair of members is compared in the methods that have both. The methods disagree on it if two put it in opposite orders, each by more than any stated margin, and it's otherwise too close to tell if one is within that margin. Signs are counted likewise. A percentage is null where the mean size is within the margin. Agreement between methods doesn't show that they're right.", "quantities": [{"quantity": "the adsorption energy, in eV", "methods_and_checks": [{"for": ["F"], "about": "Plane-wave PAW DFT on slabs in the DFT code, with no zero-point terms. A learned potential proposed the structures, r²SCAN+rVV10 converged them, and any other method is a single point on those. Where 17 saddles from the same search were set against experiments, mostly for small molecules on silicon and metals, r²SCAN+rVV10's energy from the gas was off by 0.38 eV on average (70% of their mean size), and too low in 16. Against seven measured activation energies of eliminations from silanes, halodisilanes and germanes in the gas, r²SCAN+rVV10 with zero-point terms was off by 0.18 eV on average (8%), and missed our mark on the changes between like reactions (0.28 eV off, or about 100% of their mean size). On those molecules ωB97M-V (7%) and CCSD(T) (5%) met our marks. The highest step of one atom's removal didn't predict the measured activation energies of eight whole etches of Si and SiO₂, and missed our mark. Three of those, all by halogens or their atoms, had a stage for which no path to a stable product was found, and the other five were off by 0.8 eV on average (about 80%). RPBE has no dispersion term, so can put a state that dispersion binds, as it does a large adsorbed molecule, far too high. The methods' agreement is therefore also counted without it. A value “on a cluster” is a hybrid's on the slab, corrected to the named method on a cluster that is cut from it, and so isn't independent of that hybrid's."}, {"for": ["Cl"], "about": "Plane-wave PAW DFT on slabs in the DFT code, with no zero-point terms. A learned potential proposed the structures, r²SCAN+rVV10 converged them, and any other method is a single point on those. Where 17 saddles from the same search were set against experiments, mostly for small molecules on silicon and metals, r²SCAN+rVV10's energy from the gas was off by 0.38 eV on average (70% of their mean size), and too low in 16. Against seven measured activation energies of eliminations from silanes, halodisilanes and germanes in the gas, r²SCAN+rVV10 with zero-point terms was off by 0.18 eV on average (8%), and missed our mark on the changes between like reactions (0.28 eV off, or about 100% of their mean size). On those molecules ωB97M-V (7%) and CCSD(T) (5%) met our marks. The highest step of one atom's removal didn't predict the measured activation energies of eight whole etches of Si and SiO₂, and missed our mark. Three of those, all by halogens or their atoms, had a stage for which no path to a stable product was found, and the other five were off by 0.8 eV on average (about 80%). RPBE has no dispersion term, so can put a state that dispersion binds, as it does a large adsorbed molecule, far too high. The methods' agreement is therefore also counted without it."}], "members": [{"member": "F", "note": "Earlier steps left its group in a pit, and the value includes the relief of any strain there.", "r²SCAN+rVV10": -0.31, "CCSD(T) on a cluster": -0.25, "HSE06-D3(BJ)": -0.19, "rev-vdW-DF2": -0.2, "RPBE": 0.14, "ωB97M-V": -0.27}, {"member": "Cl", "note": "Its own record lists a doubt. Earlier steps left its group in a pit, and the value includes the relief of any strain there. Its layer is crowded, and the value includes that strain or its relief.", "r²SCAN+rVV10": -0.21, "HSE06-D3(BJ)": -0.22, "rev-vdW-DF2": -0.19, "RPBE": 0.05, "ωB97M-V": -0.2}], "agreement": {"margin": 0.03, "all methods but CCSD(T) on a cluster and RPBE": {"on_each_member's_sign": {"agree": 2, "disagree": 0}, "on_each_pair's_order": {"agree": 0, "disagree": 0, "too_close_to_tell": 1}}, "all methods": {"on_each_member's_sign": {"agree": 0, "disagree": 2}, "on_each_pair's_order": {"agree": 0, "disagree": 1}}, "HSE06-D3(BJ) against r²SCAN+rVV10": {"on_each_member's_sign": {"agree": 2, "disagree": 0}, "on_each_pair's_order": {"agree": 0, "disagree": 0, "too_close_to_tell": 1}, "mean_difference": 0.055, "mean_absolute_difference_as_percent_of_the_mean_size": 25.0, "mean_absolute_difference_in_changes_between_members_as_percent_of_their_mean_size": 130.0}, "rev-vdW-DF2 against r²SCAN+rVV10": {"on_each_member's_sign": {"agree": 2, "disagree": 0}, "on_each_pair's_order": {"agree": 0, "disagree": 0, "too_close_to_tell": 1}, "mean_difference": 0.065, "mean_absolute_difference_as_percent_of_the_mean_size": 25.0, "mean_absolute_difference_in_changes_between_members_as_percent_of_their_mean_size": 90.0}, "ωB97M-V against r²SCAN+rVV10": {"on_each_member's_sign": {"agree": 2, "disagree": 0}, "on_each_pair's_order": {"agree": 1, "disagree": 0}, "mean_difference": 0.025, "mean_absolute_difference_as_percent_of_the_mean_size": 9.6, "mean_absolute_difference_in_changes_between_members_as_percent_of_their_mean_size": 30.0}, "RPBE against r²SCAN+rVV10": {"on_each_member's_sign": {"agree": 0, "disagree": 2}, "on_each_pair's_order": {"agree": 0, "disagree": 1}, "mean_difference": 0.355, "mean_absolute_difference_as_percent_of_the_mean_size": 136.5, "mean_absolute_difference_in_changes_between_members_as_percent_of_their_mean_size": 190.0}}}, {"quantity": "the reaction energy, in eV", "methods_and_checks": [{"for": ["F"], "about": "Plane-wave PAW DFT on slabs in the DFT code, with no zero-point terms. A learned potential proposed the structures, r²SCAN+rVV10 converged them, and any other method is a single point on those. Where 17 saddles from the same search were set against experiments, mostly for small molecules on silicon and metals, r²SCAN+rVV10's energy from the gas was off by 0.38 eV on average (70% of their mean size), and too low in 16. Against seven measured activation energies of eliminations from silanes, halodisilanes and germanes in the gas, r²SCAN+rVV10 with zero-point terms was off by 0.18 eV on average (8%), and missed our mark on the changes between like reactions (0.28 eV off, or about 100% of their mean size). On those molecules ωB97M-V (7%) and CCSD(T) (5%) met our marks. The highest step of one atom's removal didn't predict the measured activation energies of eight whole etches of Si and SiO₂, and missed our mark. Three of those, all by halogens or their atoms, had a stage for which no path to a stable product was found, and the other five were off by 0.8 eV on average (about 80%). RPBE has no dispersion term, so can put a state that dispersion binds, as it does a large adsorbed molecule, far too high. The methods' agreement is therefore also counted without it. A value “on a cluster” is a hybrid's on the slab, corrected to the named method on a cluster that is cut from it, and so isn't independent of that hybrid's."}, {"for": ["Cl"], "about": "Plane-wave PAW DFT on slabs in the DFT code, with no zero-point terms. A learned potential proposed the structures, r²SCAN+rVV10 converged them, and any other method is a single point on those. Where 17 saddles from the same search were set against experiments, mostly for small molecules on silicon and metals, r²SCAN+rVV10's energy from the gas was off by 0.38 eV on average (70% of their mean size), and too low in 16. Against seven measured activation energies of eliminations from silanes, halodisilanes and germanes in the gas, r²SCAN+rVV10 with zero-point terms was off by 0.18 eV on average (8%), and missed our mark on the changes between like reactions (0.28 eV off, or about 100% of their mean size). On those molecules ωB97M-V (7%) and CCSD(T) (5%) met our marks. The highest step of one atom's removal didn't predict the measured activation energies of eight whole etches of Si and SiO₂, and missed our mark. Three of those, all by halogens or their atoms, had a stage for which no path to a stable product was found, and the other five were off by 0.8 eV on average (about 80%). RPBE has no dispersion term, so can put a state that dispersion binds, as it does a large adsorbed molecule, far too high. The methods' agreement is therefore also counted without it."}], "members": [{"member": "F", "note": "Earlier steps left its group in a pit, and the value includes the relief of any strain there.", "r²SCAN+rVV10": -1.5, "CCSD(T) on a cluster": -1.6, "HSE06-D3(BJ)": -1.43, "rev-vdW-DF2": -1.47, "RPBE": -2.12, "ωB97M-V": -1.48}, {"member": "Cl", "note": "Its own record lists a doubt. Earlier steps left its group in a pit, and the value includes the relief of any strain there. Its layer is crowded, and the value includes that strain or its relief.", "r²SCAN+rVV10": -2.99, "HSE06-D3(BJ)": -2.68, "rev-vdW-DF2": -2.74, "RPBE": -4.33, "ωB97M-V": -2.77}], "agreement": {"margin": 0.03, "all methods but CCSD(T) on a cluster and RPBE": {"on_each_member's_sign": {"agree": 2, "disagree": 0}, "on_each_pair's_order": {"agree": 1, "disagree": 0}}, "all methods": {"on_each_member's_sign": {"agree": 2, "disagree": 0}, "on_each_pair's_order": {"agree": 1, "disagree": 0}}, "HSE06-D3(BJ) against r²SCAN+rVV10": {"on_each_member's_sign": {"agree": 2, "disagree": 0}, "on_each_pair's_order": {"agree": 1, "disagree": 0}, "mean_difference": 0.19, "mean_absolute_difference_as_percent_of_the_mean_size": 8.5, "mean_absolute_difference_in_changes_between_members_as_percent_of_their_mean_size": 16.1}, "rev-vdW-DF2 against r²SCAN+rVV10": {"on_each_member's_sign": {"agree": 2, "disagree": 0}, "on_each_pair's_order": {"agree": 1, "disagree": 0}, "mean_difference": 0.14, "mean_absolute_difference_as_percent_of_the_mean_size": 6.2, "mean_absolute_difference_in_changes_between_members_as_percent_of_their_mean_size": 14.8}, "ωB97M-V against r²SCAN+rVV10": {"on_each_member's_sign": {"agree": 2, "disagree": 0}, "on_each_pair's_order": {"agree": 1, "disagree": 0}, "mean_difference": 0.12, "mean_absolute_difference_as_percent_of_the_mean_size": 5.3, "mean_absolute_difference_in_changes_between_members_as_percent_of_their_mean_size": 13.4}, "RPBE against r²SCAN+rVV10": {"on_each_member's_sign": {"agree": 2, "disagree": 0}, "on_each_pair's_order": {"agree": 1, "disagree": 0}, "mean_difference": -0.98, "mean_absolute_difference_as_percent_of_the_mean_size": 43.7, "mean_absolute_difference_in_changes_between_members_as_percent_of_their_mean_size": 48.3}}}]}